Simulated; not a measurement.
{"formula": "Mg2Ru7O18", "space_group": "P-1", "property": "relaxed structure and formation energy", "method": {"name": "r²SCAN", "program": "dft", "known_error": "On oxides and halides in our tests, it missed measured formation enthalpies by 0.07 eV per atom and volumes by 1% on average. Its competing phases and elements may have used any of our builds. Put on one zero, their energies agreed within 0.13 meV per atom in nine of ten, but about one magnetic run in fifty ended in another state."}, "notes": ["A learned potential took the relaxation's first steps, and DFT finished it. No distortion of lower symmetry was looked for, except any that an order of spins or orbitals brings, so the crystal may be unstable against one.", "The hull is built from a list of measured and predicted phases of these elements, in the same method. Most of those were relaxed by a learned potential and then loosely by DFT, which in a few left the potential's cell as it was.", "In our tests the cohesive energies of 22 transition metals missed by 0.4 eV per atom on average, and a compound carries its elements' errors in proportion.", "A label such as Ru1 counts that element's sites, in the structure's order.", "The formation energy is relative to hcp Mg, hcp Ru and O₂ molecules.", "Our list of phases has no other structure of this formula, so none was compared.", "Without a U, r²SCAN can turn an insulating oxide or halide with moments into a metal.", "The calculation leaves out spin–orbit coupling, which is strong on Ru, and can change or remove the moments, and with them the order and any gap.", "r²SCAN can give a metal moments that are too large, or that the real one lacks, and can choose the wrong order."], "caution": "Some of these results are doubtful; see the notes after them.", "structure": {"cell": {"a": 6.594, "b": 6.993, "c": 7.544, "alpha": 91.48, "beta": 97.14, "gamma": 115.72}, "sites": [["Mg", "2i", 0.417, 0.6754, 0.0201], ["Ru", "1a", 0, 0, 0], ["Ru", "2i", 0.1661, 0.3768, 0.6945], ["Ru", "2i", 0.2213, 0.8842, 0.6939], ["Ru", "2i", 0.3775, 0.2847, 0.3806], ["O", "2i", 0.0606, 0.2624, 0.9077], ["O", "2i", 0.0777, 0.1356, 0.2473], ["O", "2i", 0.0955, 0.748, 0.4637], ["O", "2i", 0.1578, 0.6252, 0.8094], ["O", "2i", 0.2682, 0.1624, 0.598], ["O", "2i", 0.3079, 0.0387, 0.932], ["O", "2i", 0.3218, 0.5174, 0.4852], ["O", "2i", 0.484, 0.0876, 0.3187], ["O", "2i", 0.4998, 0.4733, 0.1784]], "relaxed_in": "r²SCAN", "before_relaxation": {"source": "a guess, made by putting other elements into another crystal's structure, and relaxing or resizing it with learned potentials", "space_group": "P-1", "cell": {"a": 6.579, "b": 6.968, "c": 7.528, "alpha": 91.85, "beta": 97.32, "gamma": 114.72}, "sites": [["Mg", "2i", 0.4273, 0.6823, 0.0178], ["Ru", "1a", 0, 0, 0], ["Ru", "2i", 0.1634, 0.3742, 0.694], ["Ru", "2i", 0.2204, 0.8863, 0.6918], ["Ru", "2i", 0.3789, 0.2848, 0.3797], ["O", "2i", 0.0573, 0.2496, 0.899], ["O", "2i", 0.0799, 0.1417, 0.2472], ["O", "2i", 0.0963, 0.7465, 0.4625], ["O", "2i", 0.1636, 0.6253, 0.8104], ["O", "2i", 0.2648, 0.1607, 0.5973], ["O", "2i", 0.3051, 0.0351, 0.9358], ["O", "2i", 0.3209, 0.514, 0.4922], ["O", "2i", 0.4886, 0.0885, 0.3236], ["O", "2i", 0.4996, 0.4772, 0.1804]]}}, "values": {"formation_energy_eV_per_atom": -1.295, "energy_above_hull_meV_per_atom": 122, "cohesive_energy_eV_per_atom": 4.95, "band_gap_eV": 0.0, "states_at_fermi_level_per_eV_per_atom": 0.13, "unenhanced_sommerfeld_coefficient_mJ_per_K2_per_mol_of_atoms": 0.31, "density_g_per_cm3": 5.6, "volume_Å3_per_atom": 11.47, "magnetic_order": "antiferromagnetic", "kind_of_order_is_decided_in_this_method": true, "net_moment_μB_per_formula_unit": 0.0, "dimensions_of_bonding": 3, "is_polar": false, "nearest_neighbours_Å": {"Ru–O": 1.81, "Mg–O": 2.02}, "neighbours": {"Mg": "4 O (1 at 2.02, 1 at 2.06 and 2 at 2.08 Å) [MgO₄, all to one side, with angles of 79 to 134°]", "Ru1, Ru2 and Ru4": "6 O at 1.81 to 2.07 Å [RuO₆ octahedron, uneven bonds, angles 76 to 105°]", "Ru3": "6 O at 1.87 to 2.02 Å [RuO₆ octahedron, angles 77 to 97°]", "O1, O3 and O8": "2 Ru at 1.81 to 1.89 Å (132 to 144° apart)", "O2": "3 Ru (1 at 1.92, 1 at 1.97 and 1 at 2.02 Å)", "O4 and O6": "2 Ru at 1.93 to 2.06 Å and 1 Mg at 2.02 to 2.08 Å", "O5 and O7": "3 Ru at 1.94 to 2.04 Å", "O9": "2 Ru at 2.05 and 2.07 Å and 2 Mg at 2.06 and 2.08 Å"}, "shortest_distances_of_other_pairs_Å": {"Mg–Ru": 2.98, "Ru–Ru": 3.05, "Mg–Mg": 3.11}, "lowest_mixture_of_other_formulas": [{"formula": "MgRu2O6", "space_group": "P4_2/mnm", "share_of_atoms": 0.667, "formation_energy_eV_per_atom": -1.529, "structure_is_from": "OQMD"}, {"formula": "RuO2", "space_group": "P4_2/mnm", "share_of_atoms": 0.333, "formation_energy_eV_per_atom": -1.193, "structure_is_from": "the Materials Project"}], "energy_above_that_mixture_meV_per_atom": 122}, "notes_on_the_results": {"notes": ["The states at the Fermi level are averaged over about 0.1 eV. Its bands overlap so little that this average may be what gives it most of them, so they and the Sommerfeld coefficient are only rough.", "Through its 4 O, Mg shares edges with 1 Mg and 1 Ru, and corners with 6 Ru. Through its 6 O, each Ru shares edges with 0 to 1 Mg and 1 to 3 Ru, and corners with 1 to 2 Mg and 4 to 6 Ru (Ru–O–Ru 123 to 144°).", "Any gap is under 0.05 eV, as the valence and conduction bands touch or nearly do."]}, "run_times": {"relaxation_and_ground_state": ["The learned potential PET-MAD, first guess at the structure, which DFT may not use (27 atoms): 18 s on 4 vCPUs (AMD EPYC).", "r²SCAN single point, 25 runs (spin-polarised): from 72 s (27 atoms, 48 k-points) to 20 min (54 atoms, 60 k-points, light settings) on 16 vCPUs, summing to 2.8 h.", "r²SCAN single point, 6 runs (54 atoms, 60 k-points, spin-polarised, light settings): 6.8 to 19 min each on 32 vCPUs, summing to 69 min.", "r²SCAN relaxation, 6 runs (spin-polarised): from 72 s (27 atoms, 120 k-points, 7 steps) to 4.3 min (54 atoms, 72 k-points, 8 steps) on 16 vCPUs (AMD EPYC), summing to 17 min.", "r²SCAN single point, 26 runs: from 13 s (27 atoms, 120 k-points, light settings) to 3.1 min (54 atoms, 192 k-points, spin-polarised) on 16 vCPUs (AMD EPYC), summing to 20 min.", "r²SCAN single point, with its SCF unconverged, 4 runs (54 atoms, 60 k-points, spin-polarised, light settings): 7.8 to 11 min each on 16 vCPUs (AMD EPYC), summing to 37 min.", "r²SCAN single point with band energies, 3 runs (54 atoms, 192 k-points, spin-polarised): from 3.0 min (bands at 15 k-points) to 4.8 min (bands at 218 k-points) on 16 vCPUs (AMD EPYC), summing to 11 min.", "Together these used 105 vCPU-hours."]}}